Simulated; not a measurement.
{"formula": "ErAu", "space_group": "Pm-3m", "property": "relaxed structure and ground state", "method": {"name": "AM05", "program": "VASP 6.6.1", "in_general": "The crystal is relaxed with density functional theory in VASP, a plane-wave PAW code, using AM05, a GGA functional, with spin. DFT starts from a learned potential's guess (PET-MAD or PET-OMat) where that lies near the starting structure, and from the starting structure too where the guess goes far. A few collinear magnetic orders are tried wherever a moment survives, and the relaxation keeps the starting symmetry unless such an order lowers it. All this is at 0 K, for perfectly ordered crystals, without zero-point energy, spin–orbit coupling, a Hubbard U or long-range dispersion forces. VASP gives the energies, forces and stresses, and our own optimiser moves the atoms and the cell, with the stress corrected for the finite cutoff.", "caveats": ["Holding 4f in the core can leave false steps in formation energy against La and Lu, which keep it in the valence. We haven't measured them in AM05. A frozen 4f shell overstates the lanthanides' contraction. In our r²SCAN tests against measured cells, insulators' volumes were typically 2% too large with Pr or Nd and 1 to 2% too small with Dy to Tm, against 0.5% too large with Y, La or Lu.", "Our PAW files hold the 4f electrons of Er in the core, as those of a trivalent ion, so its 4f moments and levels are left out unless a method treats that shell by name."]}, "notes": ["Er is calculated as trivalent, with its 4f electrons held in the core, so their moment and levels are left out.", "Holding 4f in the core can leave false steps in formation energy against La and Lu, which keep it in the valence. We haven't measured them in AM05. A frozen 4f shell overstates the lanthanides' contraction. In our r²SCAN tests against measured cells, insulators' volumes were typically 2% too large with Pr or Nd and 1 to 2% too small with Dy to Tm, against 0.5% too large with Y, La or Lu."], "structure": {"cell": {"a": 3.511}, "sites": [["Er", "1a", 0, 0, 0], ["Au", "1b", 0.5, 0.5, 0.5]], "relaxed_in": "AM05", "starting_structure": "a measured one from the Crystallography Open Database", "before_relaxation": {"space_group": "Pm-3m", "cell": {"a": 3.535}, "sites": [["Er", "1a", 0, 0, 0], ["Au", "1b", 0.5, 0.5, 0.5]]}}, "values": {"volume_Å3_per_atom": 21.63, "density_g_per_cm3": 13.98, "formation_energy_eV_per_atom": -0.866, "band_gap_eV": 0.0, "magnetic_order_without_4f_moments": "none"}, "measured": ["Measured at an unlisted temperature: a = 3.535 Å (McMasters et al., Journal of the Less Common Metals, 1971; COD 1510124). The relaxed volume is 2.0% smaller."], "notes_on_the_results": {"notes": ["Relaxed ErAu: space group Pm-3m, 2 atoms in the primitive cell, 21.63 Å³ per atom, 13.98 g/cm³", "Neighbours: Er has 8 Au at 3.04 Å and 6 Er at 3.51 Å. Au has 8 Er at 3.04 Å and 6 Au at 3.51 Å.", "Formation energy: −0.866 eV per atom, from hcp Er (space group P6_3/mmc) and fcc Au (space group Fm-3m).", "Magnetism: no moments. No lower state came from starting with parallel or opposed spins. Er's 4f moment is left out, since its 4f electrons are held in the core.", "Band gap (AM05): none, so it is a metal. The density of states at the Fermi level, averaged over about 0.1 eV, is 0.50 per eV per atom."]}, "run_times": {"this_calculation": ["VASP, AM05 single point, 7 runs (light settings): from 8 s (2 atoms, 1,024 k-points) to 34 s (4 atoms, 512 k-points, spin-polarised) on 16 vCPUs, summing to 2.3 min.", "The learned potential PET-OMat, finite-difference Hessian to precondition DFT's relaxation, 2 runs (2 atoms): 10 to 11 s each on 4 vCPUs (Intel Xeon).", "VASP, AM05 relaxation, 2 runs (2 atoms, 3 steps): 38 s (11×11×11 k-mesh) and 43 s (2,916 k-points) on 16 vCPUs (AMD EPYC).", "VASP, AM05 single point with band energies (2 atoms, 11×11×11 k-mesh, bands at 118 k-points): 23 s on 16 vCPUs (AMD EPYC).", "Together these used 66 vCPU-minutes."]}}